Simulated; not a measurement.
{"formula": "RuN2", "space_group": "Pnnm", "property": "phonon spectrum", "method": {"name": "harmonic phonons by finite displacements in r²SCAN", "program": "The DFT code for the forces and phonopy 4.13 for the interpolation, with our own scripts for the force constants and sums", "known_error": "In our tests on crystals that r²SCAN makes metals without moments, the entropy at 298 K was typically 2% from the measured one and at worst 13% too low (13 crystals), the highest optical frequency at Γ, without any longitudinal shift, typically 4% and at worst 14% (14), and the zone's boundary wasn't tested."}, "notes": ["The force constants are from frozen waves at 9 distinct wavevectors, on a superlattice that is at least 9 Å across.", "The electrons are smeared by 0.15 eV, which weakens any anomaly that comes from the Fermi surface.", "On a superlattice under 10 Å across the displacements may be off by 5% or more, since it has few of the long waves on which they rest.", "The sums over the modes are given whether or not the crystal survives to each temperature, and leave out anharmonicity, thermal expansion and the electrons' part.", "The k-points can move a metal's low modes far: in our tests a denser mesh raised one by half in one metal, and made a large imaginary one real in another.", "An instability that the Fermi surface causes between the calculated wavevectors could be missed, as could a weak one to a uniform strain.", "The Debye temperature is that of a Debye spectrum with the same mean frequency, and can lie far from the usual one, which rests on the sound waves.", "The dispersion's lines are in the reciprocal axes of the conventional cell, and run from Γ up to the wave that doubles the primitive cell. A point with * is interpolated, which is least sure for the lowest branches, and can make a real mode imaginary. On a superlattice under 10 Å across, a low mode with * can be off by half or more, as one was in our test of HfVGe.", "Wavevectors q are in the reciprocal axes of the conventional cell."], "structure": {"cell": {"a": 4.065, "b": 4.889, "c": 2.71}, "sites": [["Ru", "2a", 0, 0, 0], ["N", "4g", 0.1218, 0.409, 0]], "relaxed_in": "r²SCAN", "starting_structure": "a calculated one from the Open Quantum Materials Database"}, "values": {"has_imaginary_modes": false, "highest_frequency_cm-1": 1046, "optical_frequencies_at_gamma_cm-1": [191, 204, 219, 227, 232, 397, 474, 507, 517, 533, 536, 677, 713, 1010, 1019], "frequencies_at_zone_boundary_cm-1": {"q = (1/2, 1/2, 0)": [105, 105, 179, 179, 255, 255, 370, 370, 375, 375, 468, 468, 587, 587, 634, 634, 924, 924], "q = (1/2, 0, 1/2)": [109, 109, 172, 172, 247, 247, 433, 433, 470, 470, 548, 548, 645, 645, 722, 722, 1032, 1032], "q = (0, 1/2, 0)": [118, 118, 143, 143, 234, 234, 280, 280, 479, 479, 519, 519, 540, 540, 728, 728, 990, 990], "q = (1/2, 0, 0)": [131, 131, 145, 145, 234, 234, 355, 355, 389, 389, 453, 453, 576, 576, 637, 637, 926, 926], "q = (0, 1/2, 1/2)": [154, 154, 201, 201, 250, 250, 469, 469, 526, 526, 568, 568, 570, 570, 675, 675, 981, 981], "q = (1/2, 1/2, 1/2)": [154, 154, 215, 215, 266, 266, 438, 438, 480, 480, 538, 538, 664, 664, 725, 725, 1046, 1046], "q = (0, 0, 1/2)": [161, 161, 167, 167, 194, 194, 456, 456, 526, 526, 531, 531, 556, 556, 644, 644, 988, 988]}, "dispersion_cm-1": {"(ζ, 0, 0)": {"ζ = 0": [0, 0, 0, 191, 204, 219, 227, 232, 397, 474, 507, 517, 533, 536, 677, 713, 1010, 1019], "ζ = 1/8*": [37, 46, 82, 193, 215, 221, 222, 241, 401, 476, 498, 508, 527, 535, 676, 709, 999, 1007], "ζ = 1/4*": [74, 82, 151, 179, 206, 250, 253, 255, 414, 471, 477, 482, 523, 538, 668, 696, 969, 975], "ζ = 3/8*": [109, 110, 155, 175, 205, 253, 306, 307, 427, 434, 438, 468, 546, 559, 648, 668, 939, 941], "ζ = 1/2": [131, 131, 145, 145, 234, 234, 355, 355, 389, 389, 453, 453, 576, 576, 637, 637, 926, 926]}, "(0, ζ, 0)": {"ζ = 0": [0, 0, 0, 191, 204, 219, 227, 232, 397, 474, 507, 517, 533, 536, 677, 713, 1010, 1019], "ζ = 1/8*": [29, 38, 81, 185, 216, 225, 229, 235, 406, 480, 508, 518, 530, 534, 685, 717, 1007, 1016], "ζ = 1/4*": [59, 74, 148, 169, 207, 243, 246, 252, 432, 490, 512, 519, 526, 531, 702, 725, 1000, 1007], "ζ = 3/8*": [88, 110, 146, 170, 208, 247, 269, 273, 461, 490, 517, 520, 534, 534, 718, 730, 992, 997], "ζ = 1/2": [118, 118, 143, 143, 234, 234, 280, 280, 479, 479, 519, 519, 540, 540, 728, 728, 990, 990]}, "(0, 0, ζ)": {"ζ = 0": [0, 0, 0, 191, 204, 219, 227, 232, 397, 474, 507, 517, 533, 536, 677, 713, 1010, 1019], "ζ = 1/8*": [51, 78, 104, 200, 235, 244, 282, 282, 405, 462, 477, 487, 572, 573, 678, 710, 1012, 1022], "ζ = 1/4*": [90, 132, 164, 193, 239, 252, 399, 410, 424, 444, 465, 482, 596, 602, 671, 697, 1007, 1019], "ζ = 3/8*": [125, 155, 176, 177, 218, 225, 442, 468, 479, 487, 491, 502, 585, 591, 652, 671, 994, 1002], "ζ = 1/2": [161, 161, 167, 167, 194, 194, 456, 456, 526, 526, 531, 531, 556, 556, 644, 644, 988, 988]}}, "density_of_states": {"bin_width_cm-1": 100, "percent_of_modes": [1, 18, 16, 3, 21, 16, 8, 5, 0, 6, 5]}, "mean_frequency_cm-1": 467, "mean_frequency_by_element_cm-1": {"Ru": 212, "N": 595}, "debye_temperature_of_the_mean_frequency_K": 896, "widest_gap_cm-1": 194, "branch_groups": [{"branches": 16, "range_cm-1": [0, 730], "kinetic_energy_percent": {"N": 63, "Ru": 37}}, {"branches": 2, "range_cm-1": [924, 1046], "kinetic_energy_percent": {"N": 100}}], "zero_point_energy_meV_per_atom": 86.9, "vibrational_free_energy_meV_per_atom": {"50 K": 87, "100 K": 86, "200 K": 80, "298 K": 69, "600 K": 1, "1000 K": -141}, "vibrational_entropy_J_per_K_mol_atoms": {"50 K": 0.5, "100 K": 2.7, "200 K": 8.6, "298 K": 14.3, "600 K": 28.0, "1000 K": 39.8}, "isochoric_heat_capacity_J_per_K_mol_atoms": {"50 K": 1.4, "100 K": 5.4, "200 K": 12.1, "298 K": 16.6, "600 K": 22.0, "1000 K": 23.8}, "isochoric_specific_heat_at_298_K_J_per_g_K": 0.385, "mean_on_site_force_constant_N_per_m": {"Ru": 318, "N": 330}, "rms_displacement_along_one_axis_at_298_K_Å": {"Ru": 0.051, "N": 0.06}, "rms_displacement_along_one_axis_at_0_K_Å": {"Ru": 0.03, "N": 0.049}, "rms_displacement_by_axis_at_298_K_Å": {"Ru": {"a": 0.047, "b": 0.046, "c": 0.058}, "N": {"a": 0.055, "b": 0.059, "c": 0.065}}}, "ground_state": {"method": "r²SCAN", "program": "dft", "energy_above_hull_meV_per_atom": 270, "magnetic_order": "none"}, "notes_on_the_results": {"notes": ["The zone's boundary is listed only where a wave doubles the cell. The softest mode there has 96% of its kinetic energy on Ru, and moves the atoms mostly along c. Ru moves furthest."]}, "run_times": {"this_property": ["r²SCAN single point (6 atoms, 1,728 k-points): 12 s on 4 vCPUs (AMD EPYC).", "r²SCAN single point, 39 runs: from 12 s (6 atoms, 1,728 k-points) to 52 s (24 atoms, 432 k-points) on 16 vCPUs (AMD EPYC), summing to 19 min.", "phonopy, phonon spectrum and thermal properties from given force constants (6 atoms): 2 s on 4 vCPUs (Intel Xeon).", "phonopy, phonon density of states from given force constants (6 atoms): 1 s on 4 vCPUs (Intel Xeon).", "phonopy, phonon dispersion from given force constants (6 atoms): 1 s on 4 vCPUs (Intel Xeon).", "Together these used 5.0 vCPU-hours."]}}